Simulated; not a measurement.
{"formula": "CsHSO4", "space_group": "P2_1/c", "property": "dielectric response", "method": {"name": "r²SCAN perturbation theory, at 0 K", "program": "dft"}, "notes": ["Any group that turns in the real crystal, and would add to the static permittivity, is held here in one orientation.", "The indices and the reflectance, at normal incidence, hold well below the gap and above the vibrations, and the polarisability is by Clausius and Mossotti's relation. A single permittivity is a mean over directions, and the single index and the reflectance follow from the mean electronic permittivity. The principal indices are listed lowest first, and the birefringence is their spread.", "Tensors have x along a and y in the plane of a and b, and a Born tensor is that of the atom at its site's listed position, with a row for each direction of the field. An element's sites are numbered in the structure's order.", "The listed frequencies are harmonic, at Γ and transverse, with each degenerate set given once. Stability away from Γ wasn't calculated.", "The remaining notes are on the crystal's structure and ground state.", "The gap in r²SCAN is typically 20 to 30% too narrow, by our tests."], "caution": "Some of these results are doubtful; see the notes after them.", "values": {"static_permittivity": 6.0, "electronic_permittivity": 2.27, "ionic_permittivity": 3.73, "refractive_index": 1.51, "principal_refractive_indices": [1.496, 1.496, 1.53], "birefringence": 0.034, "reflectance_below_the_gap": 0.041, "electronic_polarisability_Å3_per_formula_unit": 8.17, "static_permittivity_tensor": [[5.7, 0, -0.1], [0, 6.61, 0], [-0.1, 0, 5.7]], "electronic_permittivity_tensor": [[2.25, 0, 0.03], [0, 2.24, 0], [0.03, 0, 2.33]], "born_charges_e": [{"site": "Cs", "mean": 1.36, "tensor": [[1.33, 0, -0.01], [0, 1.33, -0.01], [-0.04, -0.02, 1.41]]}, {"site": "H", "mean": 0.79, "tensor": [[0.53, 0.1, 0.63], [0.16, 0.48, 0.78], [0.33, 0.34, 1.38]]}, {"site": "S", "mean": 3.36, "tensor": [[3.38, -0.1, -0.13], [-0.1, 3.42, 0.03], [0.27, 0.01, 3.28]]}, {"site": "O1", "mean": -1.3, "tensor": [[-0.98, 0.05, -0.33], [0.05, -0.94, -0.01], [-0.36, 0.04, -1.98]]}, {"site": "O2", "mean": -1.31, "tensor": [[-1.61, 0.06, 0.59], [0.03, -1.01, -0.02], [0.44, -0.06, -1.31]]}, {"site": "O3", "mean": -1.41, "tensor": [[-1.22, 0.55, -0.39], [0.62, -1.65, 0.51], [-0.3, 0.31, -1.35]]}, {"site": "O4", "mean": -1.49, "tensor": [[-1.42, 0.56, -0.35], [0.68, -1.64, 0.41], [-0.34, 0.28, -1.42]]}], "infrared_active_frequencies_cm-1": [35, 50, 60, 65, 67, 72, 72, 84, 86, 95, 104, 107, 109, 205, 218, 408, 415, 423, 475, 560, 564, 574, 576, 592, 617, 836, 836, 888, 939, 998, 1048, 1156, 1178, 1248, 1297, 1357, 1410, 2788, 2884], "permittivity_that_each_adds": [0.08, 0.02, 0.56, 0.32, 0.75, 0.0, 0.0, 0.08, 0.77, 0.15, 0.1, 0.11, 0.0, 0.16, 0.08, 0.0, 0.0, 0.0, 0.03, 0.04, 0.05, 0.0, 0.01, 0.01, 0.0, 0.02, 0.07, 0.01, 0.02, 0.05, 0.0, 0.08, 0.01, 0.06, 0.0, 0.0, 0.01, 0.01, 0.05], "other_optical_frequencies_cm-1": [35, 40, 42, 47, 52, 52, 60, 60, 69, 78, 84, 93, 99, 101, 111, 114, 205, 221, 406, 413, 422, 479, 567, 568, 577, 579, 595, 611, 842, 842, 887, 938, 1000, 1050, 1167, 1183, 1260, 1261, 1350, 1409, 2790, 2911], "highest_polar_longitudinal_frequency_cm-1": 2969}, "structure": {"cell": {"a": 8.195, "b": 5.792, "c": 11.084, "beta": 119.07}, "sites": [["Cs", "4e", 0.2143, 0.2417, 0.3464], ["H", "4e", 0.5335, 0.0096, 0.7832], ["S", "4e", 0.2555, 0.7336, 0.1019], ["O", "4e", 0.1083, 0.7376, 0.96], ["O", "4e", 0.1965, 0.7463, 0.206], ["O", "4e", 0.3717, 0.5388, 0.6167], ["O", "4e", 0.3869, 0.5397, 0.1292]], "relaxed_in": "r²SCAN", "starting_structure": "a measured one from the Crystallography Open Database"}, "ground_state": {"method": "r²SCAN", "program": "dft", "energy_above_hull_meV_per_atom": 0, "magnetic_order": "none"}, "notes_on_the_results": {"notes": ["Of the 3.73 that the ions add to the mean permittivity, 0.77 comes from the vibration at 86 cm⁻¹ (kinetic energy 43% O, 38% Cs and 19% S), 0.75 from that at 67 cm⁻¹ (58% O, 28% Cs and 13% S) and 0.56 from that at 60 cm⁻¹ (44% O, 44% Cs and 12% S). The polar vibrations' mean frequency, weighted by what each adds and taken over inverse squares, is 81 cm⁻¹. That leaves out those under 60 cm⁻¹, which together add only 0.09.", "The lowest optical vibration's kinetic energy is 73% Cs and 19% O, and the highest one's 93% H.", "A proton lies in a short hydrogen bond, which harmonic vibrations describe poorly.", "The structure's symmetry forbids piezoelectricity."], "on_the_method": {"known_error": "In our tests against measurements, in r²SCAN, electronic permittivities of main-group and closed-shell compounds were typically 4% too high (65 crystals), and static ones under 20 were 4% off (85, mostly measured at room temperature), but no tested crystal was molecular or hydrogen-bonded."}}, "run_times": {"this_property": ["r²SCAN DFPT Γ-point phonons, permittivity and Born charges with their ground state (28 atoms, 24 k-points, further k-points of its own for the field's response): 1.8 min on 16 vCPUs (Intel Xeon)."]}}